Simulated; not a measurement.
{"material": "amorphous SiO₂/largely crystalline HfO₂ with an oxide layer of 50% Ce and 50% Yb, at 3.6×10¹⁴ cations/cm²", "family": "thinner and thicker dipole layers between amorphous silica and largely crystalline hafnia", "design": {"dopant": "Ce", "codopant": "Yb", "share": 50, "cations": 4}, "added_cations_1e14_per_cm2": {"Ce": 1.81, "Yb": 1.81}, "method": "Learned potentials made this structure. NEP89 quenched the two films, and PET-MAD relaxed them, and then, with every mass set to 25 u, melted the middle of the stack at 5000 K, held it at 3200 K for 4.5 ps, cooled it to 1400 K in 9 ps and then to 100 K, and relaxed it. r²SCAN in VASP at 420 eV (PAW, Γ point, dipole correction) then relaxed it for up to 12 steps, towards 0.12 eV/Å. Atoms tagged 0 stayed where the potentials put them, and those tagged 2 moved as one body. A threshold shift is the vacuum step of a blank, which is the same stack with a layer of HfO₂, less this stack's. The learned potential is poor for open 4f shells, so it melted Lu in place of Yb, and only the DFT relaxation tells the two apart. There Yb is trivalent, with its 4f electrons held in the core, so their levels are left out of the gap. Our DFT code has no PAW file of Eu, Gd or Yb with 4f in the core, so VASP calculated these cells. The undoped ones are our DFT code's. The blank's layer has as many cations as this one. What HSE06 adds to the blank is taken from a blank with eight. No cell was tested for whether bonds still join the silica to the hafnia.", "check_against_measurements": "At this dose the method failed its check. With La, Al and Y, mean shifts from the blank were 0.165 V off, where predicting no shift gives 0.166, though the three came out in the measured order. From the stack with no layer, which wasn't the check's zero, they were 0.05 V off. The measured values were interpolated or scaled from other doses, and the other elements and quantities are unchecked at this one. No measured shift was compared for Ce. No measured shift was compared for Yb.", "limits": "There is no silicon channel, gate metal or fixed charge, and the layer was put at the interface by hand. The potentials have no explicit long-range electrostatics. PET-MAD's energies favour large dipoles more than r²SCAN's do, so it probably exaggerates differences between layers. The slab's free faces can set its gap. The melt's height is fixed by an assumed volume for each oxide, which the added thickness mostly repeats.", "note": "This is one small glass. Its step scatters from glass to glass by 0.6 to 1.2 V, depending on the layer, so only the mean of many is a prediction. A state's shares are of its weight inside VASP's PAW spheres, and another division would give other shares.", "zero_of_the_shifts": "The blank only adds HfO₂ to HfO₂, which should shift nothing, yet its vacuum step lies 0.21 ± 0.05 V from that of the stack with no layer, for an unknown cause. So the zero of these shifts is unsure by about that much, and those from the blank were mostly more negative than the measured ones.", "threshold_shift_of_all_cells_V": {"mean": -0.228, "standard_error": 0.074, "cells": 122, "mean_from_the_stack_with_no_layer": -0.015}, "r2SCAN": {"vacuum_step_hafnia_less_silica_eV": 0.234, "slab_gap_eV": 0.333, "highest_filled_state_shares": {"O": 0.94, "Si": 0.0, "Hf": 0.06, "Yb": 0.0, "Ce": 0.0}, "lowest_empty_state_shares": {"O": 0.02, "Si": 0.0, "Hf": 0.0, "Yb": 0.0, "Ce": 0.98}, "threshold_shift_V": -1.193, "largest_force_left_eV_per_angstrom": 0.134, "dopants": {"Ce": {"effective_coordination_number": 3.09, "oxygen_bond_angstrom": 2.121, "share_of_its_oxygens_on_Si": 0.33, "share_of_its_oxygens_on_Hf": 0.56}, "Yb": {"effective_coordination_number": 5.49, "oxygen_bond_angstrom": 2.211, "share_of_its_oxygens_on_Si": 0.31, "share_of_its_oxygens_on_Hf": 0.77}}, "Si_O_Si_bridges": 40, "oxygens_on_one_Si": 16, "O_O_bonds": 0}, "structure_from_the_learned_potentials": {"cell_angstrom": [10.5, 10.5, 28.0], "elements": "O O O Si O O Si Si O O O O O O Si O O Si Si O O O Si O O Si Si Si Si O O O Si Si O O O O O O O O O Si O Si O O O O O O Si Si Si O Si O Si O Si O O Si O Si Si O O O O O O O Hf O O O Hf O O O Hf O O O O Hf Hf Hf O Hf Hf Hf O Hf Hf O Hf O Hf Hf O O O Hf Hf O O O O O Hf O O O Hf O O O Hf Hf O Hf O Hf Hf O O O O O O O O O Hf O O O O O O O O O O O O Yb O O Yb Ce Ce", "tags": "00101011101100111000011000001111010101111000110011001100011111110000110021212221121112122211212111211121221221111212221222212111111222112222121211111111111", "positions_angstrom": [[1.993, 1.491, 8.884], [4.124, 2.274, 7.487], [8.042, 0.462, 14.533], [9.264, 4.665, 5.963], [9.05, 9.343, 10.409], [5.684, 2.677, 5.456], [4.752, 9.252, 9.367], [2.258, 7.744, 17.112], [7.722, 0.997, 10.045], [8.797, 4.752, 7.517], [0.865, 8.225, 10.108], [0.804, 5.618, 9.407], [2.145, 7.383, 7.947], [10.11, 0.345, 8.639], [5.277, 4.211, 9.918], [1.849, 0.532, 17.722], [3.757, 3.566, 9.619], [0.971, 0.713, 7.877], [4.201, 2.12, 5.881], [4.209, 0.537, 5.519], [8.827, 8.846, 5.972], [1.186, 6.752, 16.462], [8.645, 10.418, 9.264], [0.707, 1.694, 6.594], [6.186, 9.282, 5.952], [2.077, 8.446, 6.714], [9.853, 7.606, 6.282], [4.667, 9.713, 6.34], [7.458, 2.364, 10.851], [5.689, 1.46, 14.379], [5.952, 3.016, 10.793], [5.058, 5.664, 10.66], [0.854, 7.152, 8.912], [9.888, 6.556, 12.889], [7.365, 2.613, 7.586], [2.798, 2.819, 13.191], [4.688, 10.034, 7.928], [3.898, 10.081, 13.356], [9.899, 5.606, 11.569], [5.1, 7.934, 12.113], [3.755, 7.979, 9.791], [10.065, 7.369, 7.909], [2.804, 2.816, 5.308], [7.881, 3.848, 8.504], [6.417, 10.246, 12.504], [2.818, 1.828, 17.653], [1.689, 9.894, 7.319], [1.978, 3.761, 7.585], [0.872, 3.351, 10.964], [5.022, 4.715, 13.942], [3.549, 8.567, 6.039], [7.71, 10.076, 7.976], [6.97, 0.957, 13.434], [0.811, 4.997, 10.917], [2.926, 2.761, 8.454], [8.186, 3.61, 5.29], [1.425, 3.113, 6.2], [6.064, 8.254, 9.701], [10.482, 9.067, 11.181], [0.733, 10.444, 11.608], [5.015, 7.271, 10.582], [7.642, 2.07, 12.433], [5.868, 3.118, 16.754], [4.944, 9.625, 12.222], [9.304, 6.249, 5.546], [7.235, 2.443, 5.964], [7.643, 9.903, 6.365], [7.726, 0.898, 5.674], [8.407, 3.412, 9.978], [2.086, 5.569, 11.69], [0.268, 4.088, 5.629], [0.856, 7.983, 5.731], [8.324, 4.842, 22.658], [10.227, 8.1, 12.479], [1.78, 3.09, 22.282], [8.239, 3.082, 17.789], [8.322, 1.343, 22.654], [0.308, 10.091, 20.896], [9.695, 8.34, 21.183], [6.523, 1.402, 19.165], [8.685, 6.52, 16.558], [0.306, 3.092, 20.895], [8.65, 6.605, 18.582], [9.993, 9.082, 16.025], [9.925, 1.294, 19.154], [3.031, 10.098, 20.699], [7.051, 5.329, 18.689], [1.781, 10.091, 22.284], [1.781, 6.589, 22.278], [7.031, 6.59, 22.286], [9.866, 4.936, 19.044], [6.383, 3.362, 18.715], [4.447, 8.342, 21.18], [3.375, 9.869, 18.57], [3.075, 8.343, 22.65], [4.477, 10.096, 15.414], [5.266, 6.672, 14.484], [3.276, 6.572, 17.69], [7.028, 3.09, 22.282], [1.733, 8.623, 18.374], [10.19, 3.036, 18.266], [5.378, 6.515, 18.296], [0.632, 1.342, 22.71], [5.589, 6.303, 16.342], [3.075, 4.84, 22.648], [9.694, 1.341, 21.183], [8.27, 1.885, 16.134], [5.884, 8.344, 22.71], [5.557, 3.09, 20.892], [5.864, 8.745, 14.921], [3.853, 1.399, 18.856], [8.371, 3.53, 14.995], [4.734, 3.144, 15.19], [3.033, 6.592, 20.694], [9.576, 8.338, 19.048], [5.559, 6.592, 20.896], [4.442, 1.34, 21.182], [0.634, 4.843, 22.708], [8.025, 10.433, 17.261], [8.282, 10.091, 20.699], [7.03, 10.091, 22.282], [9.693, 4.841, 21.183], [8.325, 8.341, 22.656], [9.392, 5.157, 15.313], [0.634, 8.338, 22.709], [2.066, 4.992, 17.134], [6.751, 10.025, 18.715], [8.56, 6.606, 13.856], [3.431, 6.91, 14.36], [3.543, 1.638, 16.157], [7.02, 7.936, 18.238], [8.281, 6.591, 20.7], [0.309, 6.59, 20.888], [5.883, 4.841, 22.707], [4.695, 4.676, 18.995], [10.094, 1.69, 16.615], [4.446, 4.84, 21.178], [5.881, 1.34, 22.709], [3.028, 3.086, 20.695], [3.074, 1.342, 22.658], [1.945, 3.14, 18.043], [8.279, 3.094, 20.698], [5.181, 10.176, 17.347], [5.561, 10.092, 20.89], [3.127, 8.929, 16.344], [0.216, 4.346, 16.569], [3.061, 4.264, 15.685], [4.613, 8.371, 19.112], [4.533, 10.228, 10.699], [2.557, 5.139, 13.635], [0.375, 5.71, 13.941], [6.39, 4.574, 8.781], [10.384, 10.076, 17.954], [2.051, 1.711, 11.74], [8.192, 8.642, 15.606]]}, "structure_after_r2SCAN": {"cell_angstrom": [10.5, 10.5, 28.0], "elements": "O O O Si O O Si Si O O O O O O Si O O Si Si O O O Si O O Si Si Si Si O O O Si Si O O O O O O O O O Si O Si O O O O O O Si Si Si O Si O Si O Si O O Si O Si Si O O O O O O O Hf O O O Hf O O O Hf O O O O Hf Hf Hf O Hf Hf Hf O Hf Hf O Hf O Hf Hf O O O Hf Hf O O O O O Hf O O O Hf O O O Hf Hf O Hf O Hf Hf O O O O O O O O O Hf O O O O O O O O O O O O Yb O O Yb Ce Ce", "tags": "00101011101100111000011000001111010101111000110011001100011111110000110021212221121112122211212111211121221221111212221222212111111222112222121211111111111", "positions_angstrom": [[1.993, 1.491, 8.884], [4.124, 2.274, 7.487], [8.12, 0.512, 14.475], [9.264, 4.665, 5.963], [9.038, 9.372, 10.405], [5.684, 2.677, 5.456], [4.801, 9.243, 9.338], [2.418, 7.867, 16.843], [7.738, 1.047, 10.004], [8.797, 4.752, 7.517], [0.854, 8.246, 10.088], [0.842, 5.617, 9.398], [2.145, 7.383, 7.947], [10.11, 0.345, 8.639], [5.282, 4.215, 9.918], [1.965, 0.639, 17.57], [3.773, 3.566, 9.608], [0.971, 0.713, 7.877], [4.201, 2.12, 5.881], [4.209, 0.537, 5.519], [8.827, 8.846, 5.972], [1.388, 6.819, 16.208], [8.641, 10.44, 9.255], [0.707, 1.694, 6.594], [6.186, 9.282, 5.952], [2.077, 8.446, 6.714], [9.853, 7.606, 6.282], [4.667, 9.713, 6.34], [7.499, 2.403, 10.832], [5.764, 1.547, 14.266], [5.985, 3.038, 10.799], [5.066, 5.676, 10.649], [0.854, 7.152, 8.912], [9.846, 6.591, 12.82], [7.365, 2.613, 7.586], [2.822, 2.92, 13.213], [4.688, 10.034, 7.928], [3.96, 10.221, 13.208], [9.921, 5.628, 11.511], [5.22, 7.995, 12.062], [3.763, 8.019, 9.821], [10.065, 7.369, 7.909], [2.804, 2.816, 5.308], [7.881, 3.848, 8.504], [6.525, 10.321, 12.414], [2.924, 1.938, 17.502], [1.689, 9.894, 7.319], [1.978, 3.761, 7.585], [0.898, 3.356, 10.979], [5.081, 4.851, 13.808], [3.549, 8.567, 6.039], [7.71, 10.076, 7.976], [7.063, 1.013, 13.376], [0.846, 5.007, 10.912], [2.926, 2.761, 8.454], [8.186, 3.61, 5.29], [1.425, 3.113, 6.2], [6.084, 8.19, 9.599], [10.477, 9.097, 11.157], [0.737, 10.478, 11.584], [5.042, 7.276, 10.553], [7.761, 2.122, 12.393], [5.936, 3.301, 16.58], [5.051, 9.703, 12.147], [9.304, 6.249, 5.546], [7.235, 2.443, 5.964], [7.643, 9.903, 6.365], [7.726, 0.898, 5.674], [8.446, 3.448, 9.964], [2.127, 5.573, 11.678], [0.268, 4.088, 5.629], [0.856, 7.983, 5.731], [8.439, 4.968, 22.45], [10.204, 8.134, 12.44], [1.895, 3.215, 22.074], [8.362, 3.219, 17.6], [8.437, 1.469, 22.445], [0.424, 10.216, 20.688], [9.81, 8.465, 20.975], [6.655, 1.55, 18.934], [8.848, 6.601, 16.436], [0.422, 3.217, 20.686], [8.784, 6.718, 18.432], [10.04, 9.173, 15.866], [10.041, 1.414, 18.962], [3.146, 10.223, 20.49], [7.166, 5.472, 18.496], [1.896, 10.216, 22.076], [1.896, 6.715, 22.069], [7.146, 6.716, 22.077], [10.0, 5.069, 18.857], [6.494, 3.517, 18.512], [4.562, 8.468, 20.972], [3.486, 9.967, 18.385], [3.19, 8.468, 22.442], [4.615, 10.262, 15.268], [5.404, 6.809, 14.26], [3.47, 6.732, 17.439], [7.143, 3.215, 22.074], [1.865, 8.719, 18.122], [10.307, 3.161, 18.106], [5.52, 6.67, 18.077], [0.747, 1.467, 22.502], [5.824, 6.531, 16.119], [3.19, 4.965, 22.44], [9.81, 1.466, 20.974], [8.422, 1.944, 16.02], [5.999, 8.47, 22.502], [5.672, 3.215, 20.684], [5.957, 8.893, 14.713], [3.981, 1.49, 18.679], [8.519, 3.545, 14.841], [4.809, 3.275, 15.033], [3.148, 6.718, 20.486], [9.704, 8.453, 18.858], [5.674, 6.718, 20.688], [4.557, 1.465, 20.974], [0.749, 4.969, 22.5], [8.174, 10.551, 17.161], [8.398, 10.216, 20.491], [7.145, 10.216, 22.074], [9.808, 4.966, 20.975], [8.44, 8.466, 22.448], [9.473, 5.188, 15.226], [0.749, 8.463, 22.5], [2.207, 5.121, 17.086], [6.863, 10.173, 18.596], [8.506, 6.582, 13.753], [3.567, 7.079, 14.211], [3.644, 1.767, 16.006], [7.183, 8.092, 17.979], [8.396, 6.716, 20.492], [0.424, 6.716, 20.68], [5.998, 4.966, 22.499], [4.792, 4.833, 18.773], [10.247, 1.796, 16.455], [4.561, 4.966, 20.97], [5.996, 1.466, 22.5], [3.143, 3.212, 20.487], [3.189, 1.468, 22.45], [2.048, 3.24, 17.898], [8.394, 3.22, 20.49], [5.329, 10.298, 17.16], [5.676, 10.217, 20.681], [3.246, 9.093, 16.124], [0.374, 4.461, 16.433], [3.192, 4.41, 15.627], [4.779, 8.511, 18.912], [4.676, 10.266, 10.618], [2.574, 5.343, 13.674], [0.387, 5.798, 13.853], [6.397, 4.577, 8.78], [10.513, 10.183, 17.776], [2.007, 1.748, 11.879], [8.189, 8.699, 15.653]]}, "run_times": ["melt and quench of 2 cells with the learned potential PET-MAD, 64 runs (155 atoms): 1,972 to 4,486 s each on 4 vCPUs (AMD EPYC, Intel Xeon).", "r²SCAN relaxation in VASP, 128 runs (155 atoms): 1,279 to 12,850 s each on 16 vCPUs (AMD EPYC, Intel Xeon).", "HSE06 single point in VASP, 4 runs (155 atoms): 1,274 to 2,523 s each on 16 vCPUs (AMD EPYC, Intel Xeon)."]}